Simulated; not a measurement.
{"material": "amorphous Al₀.₉Nb₀.₁O₁.₆ on monolayer MoS₂", "family": "amorphous insulators on monolayer channels", "design": {"channel": "MoS2", "host": "Al", "guest": "Nb", "share": 0.1, "nitrogen": 0}, "what": "one cell of amorphous Al₀.₉Nb₀.₁O₁.₆", "formula": "Al41Nb5O74", "method": "Quenched from the melt with the learned potential PET-MAD, which also gave the vibrations, and relaxed with its cell in r²SCAN (our DFT code). The gap with vibrations is from one snapshot, so its difference from the gap at rest is noisy. A gap is at Γ. It passes over one filled level for every 20 anions, and up to as many empty ones that are spread over fewer than ten atoms. Our DFT code is version 0.2.0, and VASP is version 6.6.1, in our patched build r10. PET-MAD gives forces in two ways, as the gradient of its energy and by a quicker direct prediction, which needn't agree with it. This cell was quenched with the gradient, and the glasses in the method's own check against measurements with the direct forces. The optical permittivity is from r²SCAN in VASP.", "check_against_measurements": {"summary": "This method failed its check, against 20 barriers for holes by photoemission on MoS₂ and WS₂ of one or more layers. A change of insulator was 1.31 eV off (root mean square), where 0.5 was allowed and predicting no change gives 1.28. The values were 1.0 eV off, and the worst, one each of TiO₂ and ZnO, 2.5 eV. Three changes of channel on silica were 0.95 eV off, against 0.57. Six conduction edges by internal photoemission were from 0.4 eV too low to 1.4 eV too high. These figures are from before hydrogen was tethered to the anions in the melt. The channel's gap, which the barrier for electrons subtracts, is unchecked, as are the density, the permittivity and the bonds.", "properties": {}}, "caveats": ["By our own rule, a cell is partly crystallised if its cations' strongest Bragg peak is over half a perfect crystal's. Glassy ones have 0.15 to 0.4 of it, and some lie between.", "The hybrid's gaps of these glasses can miss those of real films by about 2 eV either way. Silica's is 9.9 eV against a measured 8.9 (Afanas'ev and Stesmans, 2000)."], "quench_ps": 14.1, "partly_crystallised": false, "density_g_cm3": 3.061, "optical_permittivity_zz": 2.813, "gap_ev": {"r2scan": 4.322, "hse06": 5.536, "dielectric_dependent_pbe0": 7.394, "dielectric_dependent_pbe0_with_vibrations": 6.784}, "cations": {"Al": {"anions_around": 4.341, "median_bond_angstrom": 1.795}, "Nb": {"anions_around": 4.8, "median_bond_angstrom": 1.893}}, "largest_force_left_ev_angstrom": 0.049, "structure_from_learned_potential": {"lattice_angstrom": [[11.412, 0.0, 0.0], [0.0, 11.412, 0.0], [0.0, 0.0, 11.412]], "sites_fractional": [["O", 0.2092, 0.496, 0.6635], ["O", 0.3354, 0.7106, 0.6137], ["O", 0.0244, 0.1934, 0.5134], ["O", 0.8873, 0.3831, 0.374], ["O", 0.3189, 0.3816, 0.4709], ["Al", 0.3328, 0.5888, 0.717], ["Al", 0.9325, 0.4865, 0.4859], ["O", 0.6689, 0.3738, 0.3113], ["O", 0.9149, 0.1529, 0.3043], ["O", 0.5392, 0.0739, 0.6163], ["O", 0.3102, 0.2991, 0.0805], ["O", 0.5896, 0.5157, 0.8587], ["Al", 0.5996, 0.2653, 0.8446], ["O", 0.3127, 0.0941, 0.8136], ["Al", 0.9042, 0.1661, 0.1464], ["O", 0.7603, 0.9802, 0.2522], ["Al", 0.3497, 0.4725, 0.3413], ["O", 0.0714, 0.4231, 0.4564], ["O", 0.0017, 0.4958, 0.8428], ["Al", 0.627, 0.2051, 0.596], ["Al", 0.0764, 0.836, 0.3811], ["Nb", 0.1693, 0.3475, 0.1433], ["Al", 0.7282, 0.0464, 0.9322], ["Al", 0.3798, 0.0721, 0.664], ["Al", 0.4518, 0.7894, 0.686], ["O", 0.6608, 0.7669, 0.3906], ["O", 0.8182, 0.5747, 0.9841], ["O", 0.1556, 0.9039, 0.1536], ["Al", 0.5589, 0.8568, 0.0433], ["O", 0.0238, 0.7796, 0.7721], ["Nb", 0.115, 0.0331, 0.0499], ["O", 0.739, 0.9805, 0.4846], ["O", 0.3868, 0.921, 0.7256], ["Al", 0.1399, 0.7514, 0.1378], ["O", 0.6147, 0.3218, 0.7029], ["Al", 0.1088, 0.0617, 0.5228], ["Nb", 0.8572, 0.9976, 0.377], ["O", 0.0378, 0.9769, 0.6303], ["O", 0.3688, 0.2355, 0.6683], ["O", 0.2609, 0.5818, 0.4279], ["Al", 0.8138, 0.9117, 0.1263], ["Al", 0.5589, 0.271, 0.3469], ["Al", 0.5027, 0.6194, 0.9261], ["Al", 0.5658, 0.4605, 0.2311], ["O", 0.8511, 0.6089, 0.4089], ["Al", 0.9146, 0.4925, 0.7182], ["O", 0.7189, 0.3346, 0.9226], ["O", 0.4551, 0.2992, 0.8918], ["O", 0.5344, 0.2822, 0.4983], ["O", 0.8386, 0.784, 0.596], ["Al", 0.7364, 0.4837, 0.893], ["O", 0.4488, 0.363, 0.2878], ["Al", 0.9077, 0.6887, 0.2786], ["Al", 0.9701, 0.5536, 0.0383], ["Al", 0.2412, 0.7176, 0.493], ["O", 0.2528, 0.4891, 0.2092], ["O", 0.2054, 0.8594, 0.9141], ["O", 0.9651, 0.5869, 0.6104], ["O", 0.9074, 0.3829, 0.6125], ["O", 0.8244, 0.9709, 0.8378], ["Al", 0.3238, 0.9653, 0.4107], ["Al", 0.9824, 0.7399, 0.6297], ["O", 0.2684, 0.0487, 0.5339], ["Al", 0.1513, 0.4726, 0.8125], ["O", 0.2446, 0.8363, 0.3957], ["O", 0.9339, 0.1638, 0.7407], ["O", 0.5837, 0.8149, 0.6138], ["O", 0.5749, 0.1346, 0.2886], ["O", 0.6905, 0.5424, 0.1875], ["O", 0.6195, 0.1189, 0.8619], ["Al", 0.1992, 0.4664, 0.5153], ["O", 0.0561, 0.9893, 0.3985], ["O", 0.4445, 0.4789, 0.6701], ["O", 0.8382, 0.3224, 0.147], ["Al", 0.6087, 0.4858, 0.6958], ["Al", 0.5942, 0.9477, 0.5358], ["O", 0.2168, 0.3449, 0.8532], ["O", 0.2964, 0.7386, 0.1338], ["Al", 0.0059, 0.2827, 0.3813], ["O", 0.5975, 0.7049, 0.02], ["O", 0.9409, 0.9964, 0.1021], ["O", 0.6393, 0.5686, 0.5688], ["O", 0.4428, 0.6832, 0.801], ["O", 0.7752, 0.1419, 0.0492], ["Al", 0.9011, 0.2327, 0.6069], ["Al", 0.7118, 0.2845, 0.069], ["O", 0.7688, 0.1884, 0.5556], ["Al", 0.3251, 0.9493, 0.8744], ["Al", 0.4355, 0.369, 0.027], ["Al", 0.3363, 0.9129, 0.1318], ["Al", 0.3529, 0.5983, 0.1515], ["O", 0.2229, 0.6113, 0.84], ["O", 0.7681, 0.5076, 0.749], ["O", 0.9144, 0.5546, 0.1899], ["Al", 0.5037, 0.0046, 0.2833], ["Al", 0.3242, 0.2478, 0.8185], ["O", 0.4153, 0.5306, 0.0235], ["O", 0.0903, 0.7544, 0.5179], ["Al", 0.1286, 0.7341, 0.875], ["O", 0.0722, 0.0438, 0.8923], ["O", 0.0602, 0.1861, 0.0955], ["O", 0.5008, 0.8922, 0.1788], ["O", 0.9112, 0.837, 0.3587], ["O", 0.4283, 0.8923, 0.9758], ["Al", 0.4203, 0.3494, 0.5809], ["Nb", 0.9669, 0.0107, 0.7736], ["O", 0.4792, 0.9493, 0.4297], ["O", 0.2765, 0.0421, 0.0399], ["O", 0.696, 0.9232, 0.0232], ["Al", 0.8078, 0.4378, 0.2533], ["O", 0.8202, 0.7602, 0.155], ["O", 0.1278, 0.285, 0.2852], ["Al", 0.7319, 0.6505, 0.0919], ["Nb", 0.7253, 0.6975, 0.5101], ["O", 0.0647, 0.7221, 0.2683], ["O", 0.3436, 0.0098, 0.2647], ["O", 0.4553, 0.5734, 0.2631], ["O", 0.5732, 0.3558, 0.0971], ["O", 0.0643, 0.6833, 0.0181], ["O", 0.0707, 0.4369, 0.0536]]}, "structure_after_r2scan": {"lattice_angstrom": [[11.09, 0.091, 0.158], [0.091, 11.375, -0.127], [0.158, -0.127, 11.852]], "sites_fractional": [["O", 0.2069, 0.4952, 0.6634], ["O", 0.3365, 0.7044, 0.6166], ["O", 0.033, 0.2043, 0.5123], ["O", 0.8894, 0.3919, 0.3669], ["O", 0.3234, 0.3841, 0.4759], ["Al", 0.3342, 0.5844, 0.717], ["Al", 0.9247, 0.4927, 0.4787], ["O", 0.6641, 0.3749, 0.3145], ["O", 0.9149, 0.1677, 0.321], ["O", 0.541, 0.0591, 0.6064], ["O", 0.314, 0.3077, 0.075], ["O", 0.5885, 0.5133, 0.8678], ["Al", 0.6114, 0.2619, 0.8398], ["O", 0.3339, 0.0944, 0.8214], ["Al", 0.881, 0.1626, 0.1695], ["O", 0.8335, 0.006, 0.214], ["Al", 0.3483, 0.4765, 0.3474], ["O", 0.0722, 0.4259, 0.4561], ["O", 0.996, 0.4776, 0.8219], ["Al", 0.6312, 0.1895, 0.5933], ["Al", 0.0733, 0.8319, 0.389], ["Nb", 0.1761, 0.3637, 0.147], ["Al", 0.7293, 0.0458, 0.938], ["Al", 0.3838, 0.0646, 0.6692], ["Al", 0.4489, 0.7885, 0.6927], ["O", 0.6494, 0.7814, 0.4186], ["O", 0.8199, 0.5693, 0.9943], ["O", 0.1475, 0.9066, 0.1682], ["Al", 0.5562, 0.8593, 0.0327], ["O", 0.0245, 0.7502, 0.7734], ["Nb", 0.1034, 0.0067, 0.0346], ["O", 0.721, 0.9915, 0.4388], ["O", 0.368, 0.9164, 0.7213], ["Al", 0.1331, 0.7538, 0.1439], ["O", 0.6263, 0.3108, 0.7007], ["Al", 0.1102, 0.0688, 0.5321], ["Nb", 0.8678, 0.0083, 0.3736], ["O", 0.0459, 0.0017, 0.6497], ["O", 0.371, 0.2298, 0.6686], ["O", 0.2582, 0.5837, 0.4337], ["Al", 0.8292, 0.895, 0.1078], ["Al", 0.557, 0.2693, 0.3504], ["Al", 0.4983, 0.628, 0.9252], ["Al", 0.5611, 0.4524, 0.2292], ["O", 0.8435, 0.6174, 0.4105], ["Al", 0.9115, 0.4892, 0.7042], ["O", 0.7275, 0.3341, 0.9205], ["O", 0.4636, 0.3049, 0.8865], ["O", 0.5416, 0.2728, 0.4994], ["O", 0.8354, 0.7948, 0.6003], ["Al", 0.7435, 0.4849, 0.8938], ["O", 0.4425, 0.3597, 0.2921], ["Al", 0.9, 0.6914, 0.2843], ["Al", 0.9694, 0.5533, 0.0557], ["Al", 0.2426, 0.7205, 0.5017], ["O", 0.247, 0.5005, 0.215], ["O", 0.1932, 0.8624, 0.9129], ["O", 0.9528, 0.5894, 0.6017], ["O", 0.8827, 0.3903, 0.592], ["O", 0.8427, 0.9985, 0.8416], ["Al", 0.3201, 0.9665, 0.415], ["Al", 0.9788, 0.7389, 0.6373], ["O", 0.2702, 0.0492, 0.5369], ["Al", 0.1501, 0.4678, 0.8075], ["O", 0.2452, 0.8337, 0.4014], ["O", 0.9383, 0.2146, 0.7414], ["O", 0.5819, 0.8162, 0.6172], ["O", 0.5752, 0.1361, 0.2811], ["O", 0.6867, 0.5391, 0.1913], ["O", 0.6213, 0.1169, 0.867], ["Al", 0.198, 0.4691, 0.5207], ["O", 0.0506, 0.9879, 0.4183], ["O", 0.4477, 0.4689, 0.6727], ["O", 0.8306, 0.3189, 0.1531], ["Al", 0.6109, 0.4814, 0.7026], ["Al", 0.5928, 0.9279, 0.5125], ["O", 0.2227, 0.3456, 0.8503], ["O", 0.2957, 0.7453, 0.14], ["Al", 0.0111, 0.2898, 0.3815], ["O", 0.5939, 0.7028, 0.0271], ["O", 0.965, 0.9097, 0.0333], ["O", 0.6437, 0.5693, 0.5817], ["O", 0.447, 0.674, 0.7936], ["O", 0.7726, 0.1412, 0.0509], ["Al", 0.9018, 0.2415, 0.6008], ["Al", 0.7139, 0.2872, 0.061], ["O", 0.7817, 0.1608, 0.5621], ["Al", 0.3294, 0.9488, 0.8817], ["Al", 0.4392, 0.3791, 0.015], ["Al", 0.3142, 0.921, 0.1545], ["Al", 0.3555, 0.6051, 0.1556], ["O", 0.2244, 0.6048, 0.8414], ["O", 0.766, 0.5103, 0.7534], ["O", 0.914, 0.5548, 0.1985], ["Al", 0.4938, 0.012, 0.276], ["Al", 0.3338, 0.2471, 0.8176], ["O", 0.4103, 0.5391, 0.0251], ["O", 0.0862, 0.7596, 0.5242], ["Al", 0.1246, 0.7285, 0.8792], ["O", 0.0925, 0.0832, 0.8898], ["O", 0.0293, 0.1358, 0.1082], ["O", 0.485, 0.9113, 0.1589], ["O", 0.9057, 0.8416, 0.3596], ["O", 0.4568, 0.8701, 0.9281], ["Al", 0.4214, 0.3425, 0.5821], ["Nb", 0.9778, 0.0654, 0.7819], ["O", 0.4775, 0.947, 0.4136], ["O", 0.2831, 0.0132, 0.0358], ["O", 0.7023, 0.9189, 0.0215], ["Al", 0.8034, 0.4381, 0.2547], ["O", 0.8072, 0.7564, 0.1672], ["O", 0.1252, 0.2864, 0.2724], ["Al", 0.7235, 0.6459, 0.0983], ["Nb", 0.7226, 0.7018, 0.5254], ["O", 0.0629, 0.7201, 0.2737], ["O", 0.3292, 0.0193, 0.2766], ["O", 0.453, 0.5721, 0.2639], ["O", 0.5711, 0.3594, 0.095], ["O", 0.068, 0.6761, 0.0268], ["O", 0.0659, 0.4291, 0.0523]]}, "run_times": ["r²SCAN and HSE06 on the channel in our DFT code, 2 runs (3 to 12 atoms): 8 to 30 s each on 16 vCPUs (AMD EPYC, Intel Xeon).", "melt and quench of the film with PET-MAD, 16 runs (142 atoms): 1,192 to 1,710 s each on 4 vCPUs (Intel Xeon).", "relaxation of the sheet on the film with PET-MAD and D3, 16 runs (178 atoms): 500 to 867 s each on 4 vCPUs (AMD EPYC).", "r²SCAN+rVV10 relaxation of the stack in our DFT code, 16 runs (178 atoms): 46 to 135 s each on 16 vCPUs (AMD EPYC, Intel Xeon).", "melt, quench and vibrations of the glass with PET-MAD, on its energy's gradient, 6 runs (120 atoms): 4,209 to 6,207 s each on 4 vCPUs (AMD EPYC).", "r²SCAN relaxation of the glass in our DFT code, 6 runs (120 atoms): 85 to 287 s each on 16 vCPUs (AMD EPYC, Intel Xeon).", "levels of the glass in our DFT code, once with HSE06 and twice with dielectric-dependent PBE0, 6 runs (120 atoms): 135 to 245 s each on 16 vCPUs (AMD EPYC)."]}